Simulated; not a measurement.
{"material": "amorphous Zr₀.₇Ta₀.₃O₂.₁₅ on 4H-SiC", "family": "amorphous insulators on GaN and silicon carbide", "design": {"channel": "4H-SiC", "host": "Zr", "guest": "Ta", "share": 0.3, "nitrogen": 0}, "what": "one periodic stack of amorphous Zr₀.₇Ta₀.₃O₂.₁₅ and 4H-SiC(0001), with two interfaces", "formula": "Ta8Zr19C120H24O70Si120", "method": "Quenched from the melt with the learned potential PET-MAD, and partly relaxed in r²SCAN with the channel's inner planes held. The barriers use this stack's line-up, HSE06 edges for the channel, and dielectric-dependent PBE0 edges for the vibrating glass. The channel is two mirrored halves, whose backs are capped with hydrogen and face each other across a gap.", "check_against_measurements": {"summary": "Barriers for holes were compared with 18 photoemission values from three groups, mostly of simple oxides on GaN. A change of insulator within one group's values was 0.63 eV off, against 1.03 eV for predicting no change, but among the metal oxides alone it was hardly better than predicting no change. Barriers for electrons failed the same check (1.6 eV off, no better than no change), and oxynitrides, the interface's own dipole and the other properties are unchecked.", "properties": {"barrier for holes": {"bar": "missed, with an error in a change of 0.63 eV, where 0.5 was allowed and predicting no change gives 1.03", "least_change_taken_as_resolved": "0.65 eV"}}, "failed": {"barrier for electrons": "an error in a change of 1.63 eV, against a bar of 0.50 and 1.60 for predicting no change"}}, "known_limit": "Against 12 measured cases on GaN and SiC, ten of this method's conduction edges were within about 0.8 eV, as often high as low. MgO's was about 3 eV too low, and that of an oxide of Al and Ti 1.5 eV too high. So a change in the barrier for electrons between insulators was no better than predicting none.", "caveats": ["By our own rule, a cell is partly crystallised if its cations' strongest Bragg peak is over half a perfect crystal's. Glassy ones have 0.15 to 0.4 of it, and some lie between.", "The hybrid's gaps of these glasses can miss those of real films by about 2 eV either way. Silica's is 9.9 eV against a measured 8.9 (Afanas'ev and Stesmans, 2000), and MgO's barriers on GaN are 2.3 eV for holes and 0.1 for electrons, against a measured 1.2 and 2.8 (Supardan and colleagues, 2019)."], "quench_ps": 13.8, "partly_crystallised": false, "strongest_bragg_peak_of_the_cations": 0.319, "barriers_ev": {"electrons": 0.635, "holes": 1.847}, "r2scan_gap_at_one_k_point_ev": 2.899, "largest_force_left_ev_angstrom": 0.111, "structure_from_learned_potential": {"lattice_angstrom": [[9.228, 5.328, 0.0], [-9.228, 5.328, 0.0], [0.0, 0.0, 43.066]], "sites_fractional": [["Si", 0.0023, 0.4999, 0.6349], ["Si", 0.1654, 0.8339, 0.6361], ["Si", 0.0058, 0.0006, 0.6376], ["Si", 0.1638, 0.3315, 0.6364], ["Si", 0.3337, 0.6697, 0.639], ["Si", 0.3359, 0.1722, 0.6369], ["Si", 0.5056, 0.5038, 0.6369], ["Si", 0.6667, 0.8356, 0.636], ["Si", 0.5023, 0.0025, 0.6366], ["Si", 0.6673, 0.3331, 0.637], ["Si", 0.8356, 0.6729, 0.6376], ["Si", 0.8337, 0.1694, 0.6358], ["C", 0.1692, 0.6682, 0.6221], ["C", 0.3347, 0.0032, 0.623], ["C", 0.1687, 0.1683, 0.6218], ["C", 0.3345, 0.5017, 0.6242], ["C", 0.4986, 0.834, 0.6224], ["C", 0.5026, 0.3362, 0.622], ["C", 0.6685, 0.6694, 0.6216], ["C", 0.8368, 0.0025, 0.6231], ["C", 0.6676, 0.1681, 0.6213], ["C", 0.834, 0.5027, 0.6232], ["C", 0.0004, 0.8345, 0.6213], ["C", 0.0003, 0.3328, 0.6206], ["Si", 0.1676, 0.667, 0.5781], ["Si", 0.3336, 0.0008, 0.5784], ["Si", 0.1669, 0.1667, 0.578], ["Si", 0.3336, 0.5006, 0.5788], ["Si", 0.4991, 0.833, 0.5783], ["Si", 0.5004, 0.3338, 0.5781], ["Si", 0.6671, 0.667, 0.578], ["Si", 0.8343, 0.0004, 0.5784], ["Si", 0.6667, 0.1669, 0.5777], ["Si", 0.8332, 0.5007, 0.5785], ["Si", 0.9996, 0.8334, 0.5779], ["Si", 0.9999, 0.3328, 0.5774], ["C", 0.1667, 0.5, 0.5634], ["C", 0.3333, 0.8333, 0.5634], ["C", 0.1667, 1.0, 0.5634], ["C", 0.3333, 0.3333, 0.5634], ["C", 0.5, 0.6667, 0.5634], ["C", 0.5, 0.1667, 0.5634], ["C", 0.6667, 0.5, 0.5634], ["C", 0.8333, 0.8333, 0.5634], ["C", 0.6667, 1.0, 0.5634], ["C", 0.8333, 0.3333, 0.5634], ["C", 0.0, 0.6667, 0.5634], ["C", 0.0, 0.1667, 0.5634], ["Si", 0.1667, 0.5, 0.5194], ["Si", 0.3333, 0.8333, 0.5194], ["Si", 0.1667, 1.0, 0.5194], ["Si", 0.3333, 0.3333, 0.5194], ["Si", 0.5, 0.6667, 0.5194], ["Si", 0.5, 0.1667, 0.5194], ["Si", 0.6667, 0.5, 0.5194], ["Si", 0.8333, 0.8333, 0.5194], ["Si", 0.6667, 1.0, 0.5194], ["Si", 0.8333, 0.3333, 0.5194], ["Si", 0.0, 0.6667, 0.5194], ["Si", 0.0, 0.1667, 0.5194], ["C", 0.1667, 0.6667, 0.5048], ["C", 0.3333, 0.0, 0.5048], ["C", 0.1667, 0.1667, 0.5048], ["C", 0.3333, 0.5, 0.5048], ["C", 0.5, 0.8333, 0.5048], ["C", 0.5, 0.3333, 0.5048], ["C", 0.6667, 0.6667, 0.5048], ["C", 0.8333, 0.0, 0.5048], ["C", 0.6667, 0.1667, 0.5048], ["C", 0.8333, 0.5, 0.5048], ["C", 0.0, 0.8333, 0.5048], ["C", 0.0, 0.3333, 0.5048], ["Si", 0.1667, 0.6667, 0.4609], ["Si", 0.3333, 0.0, 0.4609], ["Si", 0.1667, 0.1667, 0.4609], ["Si", 0.3333, 0.5, 0.4609], ["Si", 0.5, 0.8333, 0.4609], ["Si", 0.5, 0.3333, 0.4609], ["Si", 0.6667, 0.6667, 0.4609], ["Si", 0.8333, 0.0, 0.4609], ["Si", 0.6667, 0.1667, 0.4609], ["Si", 0.8333, 0.5, 0.4609], ["Si", 0.0, 0.8333, 0.4609], ["Si", 0.0, 0.3333, 0.4609], ["C", 1.0, 0.5, 0.4464], ["C", 0.1667, 0.8333, 0.4464], ["C", 0.0, 0.0, 0.4464], ["C", 0.1667, 0.3333, 0.4464], ["C", 0.3333, 0.6667, 0.4464], ["C", 0.3333, 0.1667, 0.4464], ["C", 0.5, 0.5, 0.4464], ["C", 0.6667, 0.8333, 0.4464], ["C", 0.5, 1.0, 0.4464], ["C", 0.6667, 0.3333, 0.4464], ["C", 0.8333, 0.6667, 0.4464], ["C", 0.8333, 0.1667, 0.4464], ["Si", 1.0, 0.5, 0.4025], ["Si", 0.1667, 0.8333, 0.4025], ["Si", 0.0, 0.0, 0.4025], ["Si", 0.1667, 0.3333, 0.4025], ["Si", 0.3333, 0.6667, 0.4025], ["Si", 0.3333, 0.1667, 0.4025], ["Si", 0.5, 0.5, 0.4025], ["Si", 0.6667, 0.8333, 0.4025], ["Si", 0.5, 1.0, 0.4025], ["Si", 0.6667, 0.3333, 0.4025], ["Si", 0.8333, 0.6667, 0.4025], ["Si", 0.8333, 0.1667, 0.4025], ["C", 0.1667, 0.6667, 0.3878], ["C", 0.3333, 0.0, 0.3878], ["C", 0.1667, 0.1667, 0.3878], ["C", 0.3333, 0.5, 0.3878], ["C", 0.5, 0.8333, 0.3878], ["C", 0.5, 0.3333, 0.3878], ["C", 0.6667, 0.6667, 0.3878], ["C", 0.8333, 0.0, 0.3878], ["C", 0.6667, 0.1667, 0.3878], ["C", 0.8333, 0.5, 0.3878], ["C", 0.0, 0.8333, 0.3878], ["C", 0.0, 0.3333, 0.3878], ["H", 0.1667, 0.6667, 0.363], ["H", 0.3333, 0.0, 0.363], ["H", 0.1667, 0.1667, 0.363], ["H", 0.3333, 0.5, 0.363], ["H", 0.5, 0.8333, 0.363], ["H", 0.5, 0.3333, 0.363], ["H", 0.6667, 0.6667, 0.363], ["H", 0.8333, 0.0, 0.363], ["H", 0.6667, 0.1667, 0.363], ["H", 0.8333, 0.5, 0.363], ["H", 0.0, 0.8333, 0.363], ["H", 0.0, 0.3333, 0.363], ["Si", 0.9995, 0.5035, 0.9993], ["Si", 0.1666, 0.8344, 0.9995], ["Si", 0.9993, 0.0016, 0.9998], ["Si", 0.168, 0.335, 0.0005], ["Si", 0.3319, 0.6651, 0.0007], ["Si", 0.3324, 0.1658, 0.9992], ["Si", 0.4991, 0.5006, 0.0003], ["Si", 0.6663, 0.8323, 0.0005], ["Si", 0.4985, 1.0, 0.9995], ["Si", 0.664, 0.3343, 0.9998], ["Si", 0.8333, 0.6673, 0.9991], ["Si", 0.8304, 0.1648, 0.9998], ["C", 0.167, 0.6685, 0.0145], ["C", 0.3327, 0.0006, 0.0141], ["C", 0.1673, 0.1674, 0.0144], ["C", 0.3337, 0.5004, 0.0153], ["C", 0.4993, 0.8336, 0.0142], ["C", 0.4971, 0.333, 0.0143], ["C", 0.6665, 0.6659, 0.0143], ["C", 0.8323, 0.9994, 0.0149], ["C", 0.6646, 0.1674, 0.0142], ["C", 0.8315, 0.5004, 0.0142], ["C", 0.9995, 0.8337, 0.0139], ["C", 0.9993, 0.3342, 0.0133], ["Si", 0.1667, 0.6671, 0.0583], ["Si", 0.3332, 0.0002, 0.0582], ["Si", 0.167, 0.1668, 0.0583], ["Si", 0.3335, 0.5, 0.0588], ["Si", 0.4999, 0.8336, 0.0583], ["Si", 0.4992, 0.3331, 0.0583], ["Si", 0.6669, 0.6665, 0.0584], ["Si", 0.8332, 0.9999, 0.0585], ["Si", 0.6662, 0.1669, 0.0582], ["Si", 0.8329, 0.5001, 0.0581], ["Si", 0.9998, 0.8332, 0.0581], ["Si", 0.9998, 0.3335, 0.0579], ["C", 0.1667, 0.5, 0.073], ["C", 0.3333, 0.8333, 0.073], ["C", 0.1667, 1.0, 0.073], ["C", 0.3333, 0.3333, 0.073], ["C", 0.5, 0.6667, 0.073], ["C", 0.5, 0.1667, 0.073], ["C", 0.6667, 0.5, 0.073], ["C", 0.8333, 0.8333, 0.073], ["C", 0.6667, 1.0, 0.073], ["C", 0.8333, 0.3333, 0.073], ["C", 0.0, 0.6667, 0.073], ["C", 0.0, 0.1667, 0.073], ["Si", 0.1667, 0.5, 0.1169], ["Si", 0.3333, 0.8333, 0.1169], ["Si", 0.1667, 1.0, 0.1169], ["Si", 0.3333, 0.3333, 0.1169], ["Si", 0.5, 0.6667, 0.1169], ["Si", 0.5, 0.1667, 0.1169], ["Si", 0.6667, 0.5, 0.1169], ["Si", 0.8333, 0.8333, 0.1169], ["Si", 0.6667, 1.0, 0.1169], ["Si", 0.8333, 0.3333, 0.1169], ["Si", 0.0, 0.6667, 0.1169], ["Si", 0.0, 0.1667, 0.1169], ["C", 0.1667, 0.6667, 0.1316], ["C", 0.3333, 0.0, 0.1316], ["C", 0.1667, 0.1667, 0.1316], ["C", 0.3333, 0.5, 0.1316], ["C", 0.5, 0.8333, 0.1316], ["C", 0.5, 0.3333, 0.1316], ["C", 0.6667, 0.6667, 0.1316], ["C", 0.8333, 0.0, 0.1316], ["C", 0.6667, 0.1667, 0.1316], ["C", 0.8333, 0.5, 0.1316], ["C", 0.0, 0.8333, 0.1316], ["C", 0.0, 0.3333, 0.1316], ["Si", 0.1667, 0.6667, 0.1754], ["Si", 0.3333, 0.0, 0.1754], ["Si", 0.1667, 0.1667, 0.1754], ["Si", 0.3333, 0.5, 0.1754], ["Si", 0.5, 0.8333, 0.1754], ["Si", 0.5, 0.3333, 0.1754], ["Si", 0.6667, 0.6667, 0.1754], ["Si", 0.8333, 0.0, 0.1754], ["Si", 0.6667, 0.1667, 0.1754], ["Si", 0.8333, 0.5, 0.1754], ["Si", 0.0, 0.8333, 0.1754], ["Si", 0.0, 0.3333, 0.1754], ["C", 1.0, 0.5, 0.1899], ["C", 0.1667, 0.8333, 0.1899], ["C", 0.0, 0.0, 0.1899], ["C", 0.1667, 0.3333, 0.1899], ["C", 0.3333, 0.6667, 0.1899], ["C", 0.3333, 0.1667, 0.1899], ["C", 0.5, 0.5, 0.1899], ["C", 0.6667, 0.8333, 0.1899], ["C", 0.5, 1.0, 0.1899], ["C", 0.6667, 0.3333, 0.1899], ["C", 0.8333, 0.6667, 0.1899], ["C", 0.8333, 0.1667, 0.1899], ["Si", 1.0, 0.5, 0.2339], ["Si", 0.1667, 0.8333, 0.2339], ["Si", 0.0, 0.0, 0.2339], ["Si", 0.1667, 0.3333, 0.2339], ["Si", 0.3333, 0.6667, 0.2339], ["Si", 0.3333, 0.1667, 0.2339], ["Si", 0.5, 0.5, 0.2339], ["Si", 0.6667, 0.8333, 0.2339], ["Si", 0.5, 1.0, 0.2339], ["Si", 0.6667, 0.3333, 0.2339], ["Si", 0.8333, 0.6667, 0.2339], ["Si", 0.8333, 0.1667, 0.2339], ["C", 0.1667, 0.6667, 0.2485], ["C", 0.3333, 0.0, 0.2485], ["C", 0.1667, 0.1667, 0.2485], ["C", 0.3333, 0.5, 0.2485], ["C", 0.5, 0.8333, 0.2485], ["C", 0.5, 0.3333, 0.2485], ["C", 0.6667, 0.6667, 0.2485], ["C", 0.8333, 0.0, 0.2485], ["C", 0.6667, 0.1667, 0.2485], ["C", 0.8333, 0.5, 0.2485], ["C", 0.0, 0.8333, 0.2485], ["C", 0.0, 0.3333, 0.2485], ["H", 0.1667, 0.6667, 0.2733], ["H", 0.3333, 0.0, 0.2733], ["H", 0.1667, 0.1667, 0.2733], ["H", 0.3333, 0.5, 0.2733], ["H", 0.5, 0.8333, 0.2733], ["H", 0.5, 0.3333, 0.2733], ["H", 0.6667, 0.6667, 0.2733], ["H", 0.8333, 0.0, 0.2733], ["H", 0.6667, 0.1667, 0.2733], ["H", 0.8333, 0.5, 0.2733], ["H", 0.0, 0.8333, 0.2733], ["H", 0.0, 0.3333, 0.2733], ["Ta", 0.5202, 0.3422, 0.9301], ["Zr", 0.5143, 0.3489, 0.7073], ["O", 0.5066, 0.8524, 0.8517], ["O", 0.4872, 0.1811, 0.9068], ["O", 0.3396, 0.3424, 0.9161], ["O", 0.2053, 0.7767, 0.9045], ["O", 0.8362, 0.6925, 0.6757], ["Zr", 0.8454, 0.5287, 0.7567], ["O", 0.6657, 0.828, 0.9623], ["O", 0.096, 0.8651, 0.8311], ["O", 0.9422, 0.4979, 0.9002], ["O", 0.4932, 0.9934, 0.9611], ["O", 0.2384, 0.403, 0.7966], ["O", 0.6608, 0.5242, 0.7336], ["O", 0.2356, 0.7928, 0.7285], ["O", 0.6548, 0.3175, 0.6751], ["O", 0.9466, 0.5905, 0.7191], ["O", 0.975, 0.7322, 0.769], ["Zr", 0.6728, 0.7026, 0.7047], ["Ta", 0.165, 0.5343, 0.8057], ["O", 0.6401, 0.5065, 0.9087], ["Zr", 0.8534, 0.0091, 0.7538], ["Zr", 0.0895, 0.1883, 0.8121], ["O", 0.4784, 0.9373, 0.903], ["O", 0.0436, 0.0988, 0.853], ["Ta", 0.6523, 0.1396, 0.7056], ["O", 0.3276, 0.6438, 0.9627], ["Zr", 0.7156, 0.7176, 0.9254], ["O", 0.332, 0.6745, 0.6779], ["O", 0.489, 0.6662, 0.7327], ["O", 0.9783, 0.4871, 0.79], ["O", 0.9263, 0.1898, 0.7842], ["O", 0.1405, 0.3138, 0.6745], ["Zr", 0.3439, 0.7252, 0.882], ["Zr", 0.95, 0.3353, 0.8826], ["O", 0.3411, 0.3316, 0.7302], ["O", 0.003, 0.1825, 0.7241], ["O", 0.7771, 0.3023, 0.8526], ["Zr", 0.1317, 0.1556, 0.9292], ["Ta", 0.9938, 0.3445, 0.7027], ["O", 0.3348, 0.1619, 0.9601], ["O", 0.3664, 0.0137, 0.7808], ["Zr", 0.6007, 0.0913, 0.8646], ["O", 0.0087, 0.4797, 0.6722], ["Zr", 0.8231, 0.2706, 0.8093], ["O", 0.8498, 0.8429, 0.7275], ["O", 0.2063, 0.5141, 0.9012], ["O", 0.4823, 0.6635, 0.9095], ["Zr", 0.0028, 0.6591, 0.9286], ["Zr", 0.1704, 0.1611, 0.7069], ["Zr", 0.1426, 0.9282, 0.7856], ["O", 0.5139, 0.6471, 0.8109], ["Zr", 0.3263, 0.9786, 0.9269], ["O", 0.1705, 0.8395, 0.961], ["Ta", 0.3254, 0.5094, 0.9323], ["O", 0.0066, 0.0156, 0.9623], ["O", 0.678, 0.2982, 0.785], ["O", 0.9987, 0.0016, 0.7858], ["O", 0.8125, 0.1471, 0.9626], ["O", 0.5277, 0.5106, 0.6754], ["O", 0.6842, 0.0162, 0.7296], ["O", 0.8297, 0.1845, 0.6744], ["O", 0.4975, 0.3923, 0.7875], ["O", 0.5319, 0.1883, 0.7278], ["O", 0.6453, 0.3379, 0.9619], ["O", 0.9057, 0.756, 0.9029], ["Ta", 0.6475, 0.8393, 0.8239], ["O", 0.3407, 0.1954, 0.6754], ["O", 0.1856, 0.3431, 0.9622], ["O", 0.0302, 0.0028, 0.6752], ["O", 0.8297, 0.3126, 0.726], ["O", 0.1466, 0.9991, 0.7344], ["O", 0.1537, 0.8267, 0.6733], ["O", 0.001, 0.5251, 0.9623], ["O", 0.1527, 0.4846, 0.7264], ["O", 0.4982, 0.502, 0.9613], ["Zr", 0.9964, 0.9016, 0.8646], ["Zr", 0.0336, 0.8026, 0.7102], ["O", 0.6599, 0.8302, 0.6736], ["O", 0.7118, 0.0594, 0.8285], ["O", 0.7588, 0.9036, 0.9068], ["Zr", 0.6767, 0.0026, 0.932], ["Ta", 0.3068, 0.6739, 0.7224], ["Ta", 0.4633, 0.1995, 0.7977], ["O", 0.0231, 0.224, 0.9072], ["O", 0.7511, 0.1609, 0.8995], ["O", 0.1709, 0.0158, 0.9044], ["O", 0.0364, 0.353, 0.8355], ["Zr", 0.4341, 0.5226, 0.7731], ["O", 0.4903, 0.1613, 0.8383], ["O", 0.2299, 0.6478, 0.8408], ["O", 0.7922, 0.8248, 0.8441], ["O", 0.2606, 0.156, 0.8039], ["O", 0.2929, 0.6441, 0.7733], ["O", 0.6954, 0.8861, 0.7826], ["O", 0.5204, 0.0138, 0.6745], ["O", 0.8363, 0.6735, 0.9606]]}, "structure_after_r2scan": {"lattice_angstrom": [[9.228, 5.328, 0.0], [-9.228, 5.328, 0.0], [0.0, 0.0, 43.066]], "sites_fractional": [["Si", 0.0018, 0.4989, 0.6348], ["Si", 0.165, 0.8325, 0.636], ["Si", 0.0051, 0.9992, 0.6373], ["Si", 0.1631, 0.3304, 0.6361], ["Si", 0.333, 0.6684, 0.6388], ["Si", 0.3354, 0.1712, 0.6367], ["Si", 0.5052, 0.5028, 0.6368], ["Si", 0.6659, 0.8343, 0.6359], ["Si", 0.5018, 0.0013, 0.6364], ["Si", 0.6666, 0.3318, 0.6368], ["Si", 0.8352, 0.6718, 0.6373], ["Si", 0.8328, 0.1683, 0.6355], ["C", 0.1686, 0.6671, 0.622], ["C", 0.3343, 0.0021, 0.6231], ["C", 0.1681, 0.1674, 0.6217], ["C", 0.334, 0.5006, 0.6242], ["C", 0.4983, 0.8331, 0.6223], ["C", 0.5022, 0.3353, 0.6219], ["C", 0.668, 0.6685, 0.6215], ["C", 0.8361, 0.0014, 0.6231], ["C", 0.6669, 0.1671, 0.6212], ["C", 0.8336, 0.5016, 0.6233], ["C", 0.0003, 0.8335, 0.6211], ["C", 0.9996, 0.332, 0.6205], ["Si", 0.1675, 0.6668, 0.5781], ["Si", 0.3335, 0.0006, 0.5784], ["Si", 0.1668, 0.1665, 0.578], ["Si", 0.3335, 0.5003, 0.5788], ["Si", 0.499, 0.8328, 0.5783], ["Si", 0.5004, 0.3336, 0.5781], ["Si", 0.667, 0.6668, 0.578], ["Si", 0.8342, 0.0002, 0.5784], ["Si", 0.6666, 0.1667, 0.5777], ["Si", 0.833, 0.5004, 0.5784], ["Si", 0.9996, 0.8332, 0.5779], ["Si", 0.9998, 0.3326, 0.5773], ["C", 0.1667, 0.5, 0.5634], ["C", 0.3333, 0.8333, 0.5634], ["C", 0.1667, 1.0, 0.5634], ["C", 0.3333, 0.3333, 0.5634], ["C", 0.5, 0.6667, 0.5634], ["C", 0.5, 0.1667, 0.5634], ["C", 0.6667, 0.5, 0.5634], ["C", 0.8333, 0.8333, 0.5634], ["C", 0.6667, 1.0, 0.5634], ["C", 0.8333, 0.3333, 0.5634], ["C", 0.0, 0.6667, 0.5634], ["C", 0.0, 0.1667, 0.5634], ["Si", 0.1667, 0.5, 0.5194], ["Si", 0.3333, 0.8333, 0.5194], ["Si", 0.1667, 1.0, 0.5194], ["Si", 0.3333, 0.3333, 0.5194], ["Si", 0.5, 0.6667, 0.5194], ["Si", 0.5, 0.1667, 0.5194], ["Si", 0.6667, 0.5, 0.5194], ["Si", 0.8333, 0.8333, 0.5194], ["Si", 0.6667, 1.0, 0.5194], ["Si", 0.8333, 0.3333, 0.5194], ["Si", 0.0, 0.6667, 0.5194], ["Si", 0.0, 0.1667, 0.5194], ["C", 0.1667, 0.6667, 0.5048], ["C", 0.3333, 0.0, 0.5048], ["C", 0.1667, 0.1667, 0.5048], ["C", 0.3333, 0.5, 0.5048], ["C", 0.5, 0.8333, 0.5048], ["C", 0.5, 0.3333, 0.5048], ["C", 0.6667, 0.6667, 0.5048], ["C", 0.8333, 0.0, 0.5048], ["C", 0.6667, 0.1667, 0.5048], ["C", 0.8333, 0.5, 0.5048], ["C", 0.0, 0.8333, 0.5048], ["C", 0.0, 0.3333, 0.5048], ["Si", 0.1667, 0.6667, 0.4609], ["Si", 0.3333, 0.0, 0.4609], ["Si", 0.1667, 0.1667, 0.4609], ["Si", 0.3333, 0.5, 0.4609], ["Si", 0.5, 0.8333, 0.4609], ["Si", 0.5, 0.3333, 0.4609], ["Si", 0.6667, 0.6667, 0.4609], ["Si", 0.8333, 0.0, 0.4609], ["Si", 0.6667, 0.1667, 0.4609], ["Si", 0.8333, 0.5, 0.4609], ["Si", 0.0, 0.8333, 0.4609], ["Si", 0.0, 0.3333, 0.4609], ["C", 1.0, 0.5, 0.4464], ["C", 0.1667, 0.8333, 0.4464], ["C", 0.0, 0.0, 0.4464], ["C", 0.1667, 0.3333, 0.4464], ["C", 0.3333, 0.6667, 0.4464], ["C", 0.3333, 0.1667, 0.4464], ["C", 0.5, 0.5, 0.4464], ["C", 0.6667, 0.8333, 0.4464], ["C", 0.5, 1.0, 0.4464], ["C", 0.6667, 0.3333, 0.4464], ["C", 0.8333, 0.6667, 0.4464], ["C", 0.8333, 0.1667, 0.4464], ["Si", 1.0, 0.5, 0.4025], ["Si", 0.1667, 0.8333, 0.4025], ["Si", 0.0, 0.0, 0.4025], ["Si", 0.1667, 0.3333, 0.4025], ["Si", 0.3333, 0.6667, 0.4025], ["Si", 0.3333, 0.1667, 0.4025], ["Si", 0.5, 0.5, 0.4025], ["Si", 0.6667, 0.8333, 0.4025], ["Si", 0.5, 1.0, 0.4025], ["Si", 0.6667, 0.3333, 0.4025], ["Si", 0.8333, 0.6667, 0.4025], ["Si", 0.8333, 0.1667, 0.4025], ["C", 0.1667, 0.6667, 0.3878], ["C", 0.3333, 0.0, 0.3878], ["C", 0.1667, 0.1667, 0.3878], ["C", 0.3333, 0.5, 0.3878], ["C", 0.5, 0.8333, 0.3878], ["C", 0.5, 0.3333, 0.3878], ["C", 0.6667, 0.6667, 0.3878], ["C", 0.8333, 0.0, 0.3878], ["C", 0.6667, 0.1667, 0.3878], ["C", 0.8333, 0.5, 0.3878], ["C", 0.0, 0.8333, 0.3878], ["C", 0.0, 0.3333, 0.3878], ["H", 0.1667, 0.6667, 0.363], ["H", 0.3333, 0.0, 0.363], ["H", 0.1667, 0.1667, 0.363], ["H", 0.3333, 0.5, 0.363], ["H", 0.5, 0.8333, 0.363], ["H", 0.5, 0.3333, 0.363], ["H", 0.6667, 0.6667, 0.363], ["H", 0.8333, 0.0, 0.363], ["H", 0.6667, 0.1667, 0.363], ["H", 0.8333, 0.5, 0.363], ["H", 0.0, 0.8333, 0.363], ["H", 0.0, 0.3333, 0.363], ["Si", 0.9988, 0.5023, 0.9993], ["Si", 0.1662, 0.8334, 0.9994], ["Si", 0.9987, 0.0006, 0.9998], ["Si", 0.1672, 0.3337, 0.0005], ["Si", 0.3311, 0.6636, 0.0006], ["Si", 0.332, 0.1649, 0.9993], ["Si", 0.4988, 0.4997, 0.0003], ["Si", 0.6661, 0.8316, 0.0005], ["Si", 0.4982, 0.9989, 0.9995], ["Si", 0.6636, 0.3335, 0.9998], ["Si", 0.8332, 0.6666, 0.9991], ["Si", 0.83, 0.1639, 0.9998], ["C", 0.1666, 0.6674, 0.0144], ["C", 0.3324, 0.9997, 0.014], ["C", 0.1668, 0.1665, 0.0143], ["C", 0.3331, 0.4992, 0.0152], ["C", 0.4988, 0.8324, 0.0141], ["C", 0.4969, 0.3323, 0.0143], ["C", 0.6663, 0.6653, 0.0142], ["C", 0.8321, 0.9988, 0.0149], ["C", 0.6644, 0.1668, 0.0141], ["C", 0.8311, 0.4995, 0.0141], ["C", 0.9995, 0.8331, 0.0138], ["C", 0.9987, 0.3333, 0.0132], ["Si", 0.1666, 0.667, 0.0583], ["Si", 0.3331, 0.9999, 0.0582], ["Si", 0.1669, 0.1666, 0.0583], ["Si", 0.3334, 0.4997, 0.0587], ["Si", 0.4997, 0.8333, 0.0582], ["Si", 0.499, 0.3329, 0.0583], ["Si", 0.6668, 0.6663, 0.0583], ["Si", 0.8331, 0.9996, 0.0584], ["Si", 0.6661, 0.1667, 0.0581], ["Si", 0.8328, 0.4999, 0.0581], ["Si", 0.9998, 0.833, 0.058], ["Si", 0.9996, 0.3333, 0.0579], ["C", 0.1667, 0.5, 0.073], ["C", 0.3333, 0.8333, 0.073], ["C", 0.1667, 1.0, 0.073], ["C", 0.3333, 0.3333, 0.073], ["C", 0.5, 0.6667, 0.073], ["C", 0.5, 0.1667, 0.073], ["C", 0.6667, 0.5, 0.073], ["C", 0.8333, 0.8333, 0.073], ["C", 0.6667, 1.0, 0.073], ["C", 0.8333, 0.3333, 0.073], ["C", 0.0, 0.6667, 0.073], ["C", 0.0, 0.1667, 0.073], ["Si", 0.1667, 0.5, 0.1169], ["Si", 0.3333, 0.8333, 0.1169], ["Si", 0.1667, 1.0, 0.1169], ["Si", 0.3333, 0.3333, 0.1169], ["Si", 0.5, 0.6667, 0.1169], ["Si", 0.5, 0.1667, 0.1169], ["Si", 0.6667, 0.5, 0.1169], ["Si", 0.8333, 0.8333, 0.1169], ["Si", 0.6667, 1.0, 0.1169], ["Si", 0.8333, 0.3333, 0.1169], ["Si", 0.0, 0.6667, 0.1169], ["Si", 0.0, 0.1667, 0.1169], ["C", 0.1667, 0.6667, 0.1316], ["C", 0.3333, 0.0, 0.1316], ["C", 0.1667, 0.1667, 0.1316], ["C", 0.3333, 0.5, 0.1316], ["C", 0.5, 0.8333, 0.1316], ["C", 0.5, 0.3333, 0.1316], ["C", 0.6667, 0.6667, 0.1316], ["C", 0.8333, 0.0, 0.1316], ["C", 0.6667, 0.1667, 0.1316], ["C", 0.8333, 0.5, 0.1316], ["C", 0.0, 0.8333, 0.1316], ["C", 0.0, 0.3333, 0.1316], ["Si", 0.1667, 0.6667, 0.1754], ["Si", 0.3333, 0.0, 0.1754], ["Si", 0.1667, 0.1667, 0.1754], ["Si", 0.3333, 0.5, 0.1754], ["Si", 0.5, 0.8333, 0.1754], ["Si", 0.5, 0.3333, 0.1754], ["Si", 0.6667, 0.6667, 0.1754], ["Si", 0.8333, 0.0, 0.1754], ["Si", 0.6667, 0.1667, 0.1754], ["Si", 0.8333, 0.5, 0.1754], ["Si", 0.0, 0.8333, 0.1754], ["Si", 0.0, 0.3333, 0.1754], ["C", 1.0, 0.5, 0.1899], ["C", 0.1667, 0.8333, 0.1899], ["C", 0.0, 0.0, 0.1899], ["C", 0.1667, 0.3333, 0.1899], ["C", 0.3333, 0.6667, 0.1899], ["C", 0.3333, 0.1667, 0.1899], ["C", 0.5, 0.5, 0.1899], ["C", 0.6667, 0.8333, 0.1899], ["C", 0.5, 1.0, 0.1899], ["C", 0.6667, 0.3333, 0.1899], ["C", 0.8333, 0.6667, 0.1899], ["C", 0.8333, 0.1667, 0.1899], ["Si", 1.0, 0.5, 0.2339], ["Si", 0.1667, 0.8333, 0.2339], ["Si", 0.0, 0.0, 0.2339], ["Si", 0.1667, 0.3333, 0.2339], ["Si", 0.3333, 0.6667, 0.2339], ["Si", 0.3333, 0.1667, 0.2339], ["Si", 0.5, 0.5, 0.2339], ["Si", 0.6667, 0.8333, 0.2339], ["Si", 0.5, 1.0, 0.2339], ["Si", 0.6667, 0.3333, 0.2339], ["Si", 0.8333, 0.6667, 0.2339], ["Si", 0.8333, 0.1667, 0.2339], ["C", 0.1667, 0.6667, 0.2485], ["C", 0.3333, 0.0, 0.2485], ["C", 0.1667, 0.1667, 0.2485], ["C", 0.3333, 0.5, 0.2485], ["C", 0.5, 0.8333, 0.2485], ["C", 0.5, 0.3333, 0.2485], ["C", 0.6667, 0.6667, 0.2485], ["C", 0.8333, 0.0, 0.2485], ["C", 0.6667, 0.1667, 0.2485], ["C", 0.8333, 0.5, 0.2485], ["C", 0.0, 0.8333, 0.2485], ["C", 0.0, 0.3333, 0.2485], ["H", 0.1667, 0.6667, 0.2733], ["H", 0.3333, 0.0, 0.2733], ["H", 0.1667, 0.1667, 0.2733], ["H", 0.3333, 0.5, 0.2733], ["H", 0.5, 0.8333, 0.2733], ["H", 0.5, 0.3333, 0.2733], ["H", 0.6667, 0.6667, 0.2733], ["H", 0.8333, 0.0, 0.2733], ["H", 0.6667, 0.1667, 0.2733], ["H", 0.8333, 0.5, 0.2733], ["H", 0.0, 0.8333, 0.2733], ["H", 0.0, 0.3333, 0.2733], ["Ta", 0.519, 0.3401, 0.9303], ["Zr", 0.514, 0.3472, 0.7071], ["O", 0.5106, 0.8475, 0.8517], ["O", 0.486, 0.1791, 0.9069], ["O", 0.3385, 0.34, 0.9159], ["O", 0.2058, 0.7744, 0.9043], ["O", 0.8358, 0.692, 0.6754], ["Zr", 0.8454, 0.5238, 0.756], ["O", 0.6653, 0.8272, 0.9622], ["O", 0.0978, 0.8595, 0.8304], ["O", 0.9438, 0.4976, 0.8998], ["O", 0.4935, 0.9928, 0.961], ["O", 0.2397, 0.3979, 0.7965], ["O", 0.66, 0.522, 0.7334], ["O", 0.2334, 0.7885, 0.7285], ["O", 0.6531, 0.3144, 0.675], ["O", 0.9425, 0.5881, 0.7181], ["O", 0.9755, 0.728, 0.7683], ["Zr", 0.6716, 0.7006, 0.7044], ["Ta", 0.1648, 0.5281, 0.8056], ["O", 0.6389, 0.5041, 0.9088], ["Zr", 0.8541, 0.0071, 0.7537], ["Zr", 0.0914, 0.1827, 0.812], ["O", 0.4782, 0.9347, 0.9025], ["O", 0.0465, 0.0928, 0.8528], ["Ta", 0.6515, 0.1378, 0.7053], ["O", 0.3262, 0.6421, 0.9626], ["Zr", 0.7159, 0.7164, 0.9255], ["O", 0.3315, 0.6726, 0.6777], ["O", 0.4887, 0.662, 0.7326], ["O", 0.9786, 0.4821, 0.7896], ["O", 0.9297, 0.1878, 0.7838], ["O", 0.1381, 0.3108, 0.6742], ["Zr", 0.344, 0.722, 0.8819], ["Zr", 0.9503, 0.333, 0.8828], ["O", 0.3397, 0.3294, 0.7293], ["O", 0.0013, 0.1795, 0.7236], ["O", 0.7783, 0.2984, 0.8524], ["Zr", 0.1314, 0.1526, 0.9295], ["Ta", 0.9937, 0.343, 0.7023], ["O", 0.3344, 0.1612, 0.96], ["O", 0.3651, 0.0062, 0.7793], ["Zr", 0.603, 0.0862, 0.8642], ["O", 0.0086, 0.4786, 0.6721], ["Zr", 0.8257, 0.267, 0.8093], ["O", 0.8484, 0.8404, 0.7273], ["O", 0.2064, 0.5121, 0.9012], ["O", 0.4812, 0.6604, 0.9096], ["Zr", 0.0028, 0.657, 0.9289], ["Zr", 0.1691, 0.1587, 0.7063], ["Zr", 0.1423, 0.9222, 0.7846], ["O", 0.5194, 0.6425, 0.8103], ["Zr", 0.3268, 0.9765, 0.9268], ["O", 0.1705, 0.8376, 0.9608], ["Ta", 0.3244, 0.5068, 0.9326], ["O", 0.005, 0.0127, 0.9622], ["O", 0.6791, 0.2914, 0.7848], ["O", 0.999, 0.9974, 0.7853], ["O", 0.8133, 0.1459, 0.9624], ["O", 0.5288, 0.5091, 0.6752], ["O", 0.6843, 0.0144, 0.729], ["O", 0.8284, 0.1833, 0.6742], ["O", 0.4955, 0.3833, 0.7858], ["O", 0.5304, 0.1857, 0.7278], ["O", 0.6452, 0.3366, 0.9619], ["O", 0.9055, 0.7534, 0.9028], ["Ta", 0.6508, 0.8353, 0.8238], ["O", 0.34, 0.1941, 0.6751], ["O", 0.1846, 0.3403, 0.9621], ["O", 0.0296, 0.9994, 0.675], ["O", 0.8292, 0.3117, 0.7256], ["O", 0.1454, 0.9963, 0.7337], ["O", 0.1535, 0.8244, 0.6732], ["O", 0.0009, 0.5227, 0.9621], ["O", 0.1526, 0.4828, 0.7257], ["O", 0.4966, 0.4995, 0.9612], ["Zr", 0.9994, 0.8958, 0.8642], ["Zr", 0.0313, 0.8008, 0.7093], ["O", 0.6584, 0.8274, 0.6735], ["O", 0.7191, 0.056, 0.829], ["O", 0.7556, 0.9001, 0.9067], ["Zr", 0.6758, 0.001, 0.9325], ["Ta", 0.3074, 0.6723, 0.7222], ["Ta", 0.4637, 0.1912, 0.7964], ["O", 0.0239, 0.2205, 0.9068], ["O", 0.7513, 0.1576, 0.8994], ["O", 0.1713, 0.0131, 0.9046], ["O", 0.0371, 0.3481, 0.8352], ["Zr", 0.4349, 0.5178, 0.7728], ["O", 0.4907, 0.1501, 0.8369], ["O", 0.2324, 0.6422, 0.8407], ["O", 0.7961, 0.8201, 0.8435], ["O", 0.262, 0.1499, 0.8032], ["O", 0.2918, 0.6371, 0.7729], ["O", 0.6947, 0.8858, 0.7825], ["O", 0.5201, 0.0117, 0.6744], ["O", 0.836, 0.6718, 0.9605]]}, "definitions": "The barrier for holes is the channel's valence edge less the insulator's, and that for electrons is the insulator's conduction edge less the channel's. By our own rule, the glass's valence edge passes over one filled level for every 20 anions, which in oxides usually puts it 0.2 to 0.7 eV under the highest, and with nitrogen can put it further. Its conduction edge passes over up to as many empty levels that are spread over fewer than ten atoms.", "run_times": ["r²SCAN and HSE06 on the channel's crystal (8 atoms): 8 s on 16 vCPUs (Intel Xeon).", "melt, quench and vibrations of the glass with PET-MAD, 6 runs (104 atoms): 2,234 to 3,612 s each on 4 vCPUs (AMD EPYC).", "r²SCAN relaxation of the glass in the DFT code, 6 runs (104 atoms): 154 to 640 s each on 16 vCPUs (AMD EPYC, Intel Xeon).", "levels of the glass in the DFT code, once with HSE06 and twice with dielectric-dependent PBE0, 6 runs (104 atoms): 223 to 588 s each on 16 vCPUs (AMD EPYC, Intel Xeon).", "melt and quench of the insulator on the channel with PET-MAD, 10 runs (265 atoms): 1,071 to 1,588 s each on 16 vCPUs (AMD EPYC, Intel Xeon).", "r²SCAN relaxation of the stack in the DFT code, 10 runs (361 atoms): 168 to 583 s each on 16 vCPUs (Intel Xeon)."]}